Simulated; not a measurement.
{"formula": "Sr2GeAsN", "space_group": "P2_1/m", "property": "band gap", "method": {"name": "HSE06, without phonons or spin–orbit coupling, but for the values that name the coupling", "program": "dft"}, "notes": ["HSE06's band edges were sought on its k-mesh, at points where the ground state's bands lie at or near their edges, and where its own levels pointed to a narrower gap. So a place that symmetry doesn't fix is usually taken from those bands, and is only rough.", "Coordinates of k are in the reciprocal axes of the conventional cell."], "structure": {"cell": {"a": 6.711, "b": 3.978, "c": 9.314, "beta": 108.4}, "sites": [["Sr", "2e", 0.2015, 0.25, 0.4502], ["Sr", "2e", 0.2108, 0.25, 0.8746], ["Ge", "2e", 0.5447, 0.25, 0.3108], ["As", "2e", 0.6827, 0.25, 0.8346], ["N", "2e", 0.823, 0.25, 0.3155]], "relaxed_in": "r²SCAN", "starting_structure": "a calculated one from the Alexandria database"}, "values": {"band_gap_eV": 0.58, "gap_type": "indirect", "valence_top_at": "near k = (0, 0.11, 0)", "conduction_bottom_at": "zone-boundary point k = (0.5, 0, −0.5)", "least_direct_gap_eV": 1.15, "least_direct_gap_at": "near k = (0.3, 0, −0.26)", "band_gap_with_spin_orbit_eV": 0.58}, "ground_state": {"method": "r²SCAN", "program": "dft", "energy_above_hull_meV_per_atom": 103, "band_gap_eV": 0.36, "magnetic_order": "none"}, "notes_on_the_results": {"notes": ["Spin–orbit coupling doesn't change the gap in r²SCAN on this structure, and so is taken not to change HSE06's."], "on_the_method": {"known_error": "In our tests on 27 semiconductors to which it gave under 1 eV, HSE06 missed the measured gap by 0.2 eV on average."}}, "run_times": {"this_property": ["HSE06 single point with band energies (10 atoms, 60 k-points, bands at 4 k-points): 83 s on 16 vCPUs (AMD EPYC).", "r²SCAN+SOC single point with band energies (10 atoms, 60 k-points, with a search for the band edges): 4.4 min on 16 vCPUs (Intel Xeon).", "Together these used 93 vCPU-minutes.", "Of these, the runs added for a study of the band edges with spin–orbit coupling used 71 vCPU-minutes."]}}